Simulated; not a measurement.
{"material": "amorphous SiO₂/largely crystalline HfO₂ with an oxide layer of P, at 10.9×10¹⁴ cations/cm²", "family": "thinner and thicker dipole layers between amorphous silica and largely crystalline hafnia", "design": {"dopant": "P", "codopant": null, "share": 50, "cations": 12}, "added_cations_1e14_per_cm2": {"P": 10.88}, "method": "Learned potentials made this structure. NEP89 quenched the two films, and PET-MAD relaxed them, and then, with every mass set to 25 u, melted the middle of the stack at 5000 K, held it at 3200 K for 4.5 ps, cooled it to 1400 K in 9 ps and then to 100 K, and relaxed it. r²SCAN at 500 eV (PAW, Γ point, dipole correction) then relaxed it for up to 12 steps, towards 0.12 eV/Å. Atoms tagged 0 stayed where the potentials put them, and those tagged 2 moved as one body. The undoped stacks' and crystalline oxides' values were calculated beforehand in the DFT code, with the same PAW files. A threshold shift is the vacuum step of a blank, which is the same stack with a layer of HfO₂, less this stack's. In trials with P alone, at eight cations a cell, no chain of bonds joined the silica to the hafnia in 3 of 16 cells. The shift of such a cell is that of two separate faces with the oxide between them, and not of a bonded gate stack. The blank's layer has as many cations as this one. What HSE06 adds to the blank is taken from a blank with eight. No cell was tested for whether bonds still join the silica to the hafnia.", "check_against_measurements": "At this dose the method failed its check. With La, Al and Y, mean shifts from the blank were 0.37 V off, where predicting no shift gives 0.29, though the three came out in the measured order. From the stack with no layer, which wasn't the check's zero, they were 0.20 V off. The measured values were interpolated or scaled from other doses, and the other elements and quantities are unchecked at this one. No measured shift was compared for P.", "limits": "There is no silicon channel, gate metal or fixed charge, and the layer was put at the interface by hand. The potentials have no explicit long-range electrostatics. PET-MAD's energies favour large dipoles more than r²SCAN's do, so it probably exaggerates differences between layers. The slab's free faces can set its gap. The melt's height is fixed by an assumed volume for each oxide, which the added thickness mostly repeats.", "note": "This is one small glass. Its step scatters from glass to glass by 0.6 to 1.2 V, depending on the layer, so only the mean of many is a prediction. A state's shares are as the DFT code divides it among the atoms, and another division would give other shares.", "zero_of_the_shifts": "The blank only adds HfO₂ to HfO₂, which should shift nothing, yet its vacuum step lies 0.41 ± 0.05 V from that of the stack with no layer, for an unknown cause. So the zero of these shifts is unsure by about that much, and those from the blank were mostly more negative than the measured ones.", "threshold_shift_of_all_cells_V": {"mean": -1.039, "standard_error": 0.156, "cells": 119, "mean_from_the_stack_with_no_layer": -0.634}, "r2SCAN": {"vacuum_step_hafnia_less_silica_eV": 2.107, "slab_gap_eV": 1.89, "highest_filled_state_shares": {"O": 0.95, "Si": 0.0, "Hf": 0.05, "P": 0.0}, "lowest_empty_state_shares": {"O": 0.68, "Si": 0.32, "Hf": 0.0, "P": 0.01}, "threshold_shift_V": -4.098, "largest_force_left_eV_per_angstrom": 0.124, "dopants": {"P": {"effective_coordination_number": 3.83, "oxygen_bond_angstrom": 1.532, "share_of_its_oxygens_on_Si": 0.23, "share_of_its_oxygens_on_Hf": 0.56}}, "Si_O_Si_bridges": 43, "oxygens_on_one_Si": 10, "O_O_bonds": 0}, "structure_from_the_learned_potentials": {"cell_angstrom": [10.5, 10.5, 33.0], "elements": "O O Si O Si Si Si O O O O Si O O O O O O O Si O Si O Si O Si Si O O Si O Si O O O O O Si O O Si O Si Si O O Si O O O O Si Si O O O Si O Si O O O O O O O O Si O Si Si O Hf O O Hf O Hf O O Hf O Hf O O O O O Hf Hf O O Hf O O O O Hf O O Hf O O O O O O O Hf Hf O O O O Hf O Hf O Hf Hf O O Hf Hf Hf O O Hf O O Hf O Hf O O O O Hf O Hf O O O O O O O O O O O P O P O P O O O O O P O O O P P P O O O O P O P P O O O O P O O O O P", "tags": "011100011011011010010101011011011011110001000101111110110001100010011101221111111222212112211211212112111122122121222221122211212222211122112121111111111111111111111111111111111111111111", "positions_angstrom": [[1.367, 3.552, 9.283], [1.354, 4.644, 11.627], [6.744, 5.131, 9.766], [3.527, 8.279, 10.994], [2.68, 0.043, 7.488], [1.785, 3.06, 7.786], [7.221, 2.867, 6.172], [5.944, 8.702, 11.982], [8.752, 8.694, 10.94], [1.906, 1.447, 7.72], [7.11, 0.371, 11.544], [3.307, 7.663, 12.517], [5.672, 4.278, 8.875], [0.414, 9.068, 12.274], [1.958, 6.808, 12.763], [3.459, 10.0, 8.834], [5.934, 2.856, 12.231], [0.466, 3.497, 6.861], [2.461, 7.602, 8.813], [3.346, 1.818, 15.086], [6.526, 1.433, 5.77], [2.358, 9.645, 14.728], [8.234, 2.994, 7.524], [8.12, 10.131, 10.534], [9.153, 5.465, 6.794], [6.04, 7.078, 12.128], [9.829, 1.522, 11.862], [6.089, 9.77, 7.004], [9.355, 0.687, 10.557], [5.988, 10.226, 12.488], [8.081, 5.749, 9.112], [10.36, 8.489, 10.875], [0.712, 2.198, 11.464], [5.876, 3.805, 6.384], [2.415, 0.724, 14.353], [0.176, 6.902, 10.853], [6.052, 6.24, 10.72], [1.735, 3.293, 10.867], [10.291, 7.312, 8.107], [7.688, 7.738, 7.582], [4.943, 3.433, 7.695], [10.032, 0.741, 13.25], [8.811, 6.591, 7.915], [9.366, 3.856, 6.641], [3.839, 0.305, 6.34], [4.656, 0.651, 12.323], [5.399, 0.698, 6.736], [3.287, 2.806, 11.283], [9.905, 5.776, 13.08], [7.425, 6.788, 12.895], [3.238, 8.842, 13.642], [0.706, 6.023, 12.118], [8.397, 5.773, 13.692], [5.242, 8.067, 8.794], [7.483, 4.057, 10.787], [2.612, 2.586, 16.289], [3.756, 8.474, 9.366], [8.5, 3.417, 5.252], [6.584, 8.789, 8.172], [6.569, 10.344, 14.011], [3.301, 6.461, 16.632], [1.533, 9.385, 7.191], [3.312, 3.668, 7.485], [7.314, 9.8, 9.22], [6.832, 8.143, 15.225], [0.505, 9.265, 9.584], [5.182, 1.82, 7.927], [10.249, 9.689, 13.617], [8.548, 2.48, 12.263], [4.371, 2.26, 12.388], [1.046, 8.33, 8.37], [3.945, 2.714, 13.883], [8.449, 9.631, 26.214], [4.951, 0.566, 27.741], [3.177, 1.411, 23.108], [3.231, 8.147, 23.679], [2.66, 4.358, 21.73], [7.171, 8.374, 17.393], [3.594, 7.762, 19.643], [4.97, 4.008, 24.201], [9.526, 2.321, 23.819], [10.197, 5.499, 25.932], [1.445, 4.38, 26.218], [3.199, 0.243, 25.929], [3.198, 5.49, 25.923], [9.791, 6.577, 22.896], [10.199, 0.248, 25.921], [2.741, 8.849, 21.792], [0.898, 5.509, 22.484], [6.699, 6.966, 27.314], [1.447, 0.565, 27.742], [0.084, 2.742, 15.978], [1.843, 0.334, 22.169], [1.444, 3.007, 27.692], [6.244, 10.307, 21.484], [9.069, 8.164, 17.911], [4.944, 3.008, 27.696], [9.896, 9.378, 19.987], [3.197, 2.964, 25.736], [6.554, 7.901, 22.366], [6.682, 3.478, 23.22], [8.446, 5.818, 27.748], [1.177, 2.734, 18.333], [4.183, 2.642, 19.306], [1.639, 6.955, 23.68], [1.588, 9.496, 24.036], [10.198, 8.221, 25.735], [6.698, 8.22, 25.731], [4.173, 4.42, 20.479], [10.199, 6.969, 27.32], [4.948, 5.817, 27.737], [1.516, 4.239, 24.039], [10.199, 2.972, 25.734], [10.163, 3.525, 22.126], [3.199, 6.963, 27.311], [3.198, 8.216, 25.727], [10.2, 1.715, 27.316], [6.7, 0.247, 25.924], [6.699, 1.713, 27.319], [3.278, 3.292, 23.446], [6.91, 6.423, 17.22], [8.45, 0.565, 27.742], [1.448, 9.63, 26.213], [3.199, 1.713, 27.32], [10.307, 8.325, 23.542], [1.626, 6.777, 20.978], [8.448, 8.26, 27.687], [9.884, 6.487, 18.776], [4.948, 8.258, 27.685], [8.45, 3.007, 27.689], [4.948, 4.375, 26.217], [6.699, 5.494, 25.926], [8.449, 4.382, 26.219], [0.525, 1.301, 23.236], [4.893, 9.493, 24.068], [9.879, 4.997, 20.276], [1.45, 8.259, 27.686], [4.95, 9.629, 26.213], [5.082, 3.277, 21.865], [6.717, 9.701, 23.322], [1.45, 5.818, 27.743], [8.547, 9.342, 24.057], [6.693, 2.968, 25.738], [9.348, 7.582, 20.315], [8.768, 9.108, 13.96], [2.962, 9.542, 16.254], [1.373, 8.971, 19.731], [8.958, 5.156, 17.574], [8.188, 0.107, 19.983], [7.025, 4.048, 16.24], [10.445, 9.564, 21.897], [2.471, 5.804, 17.635], [0.784, 9.292, 14.78], [7.522, 9.43, 14.882], [3.139, 5.03, 18.773], [7.751, 5.258, 16.604], [3.627, 0.483, 18.154], [9.585, 2.597, 19.77], [7.703, 1.537, 23.386], [3.63, 0.507, 20.637], [5.828, 0.799, 19.305], [9.278, 3.729, 20.872], [5.372, 6.008, 20.966], [4.519, 0.952, 15.866], [8.464, 4.026, 24.137], [6.734, 10.203, 20.054], [2.387, 8.022, 20.433], [5.844, 6.532, 22.347], [1.201, 1.534, 20.529], [1.509, 4.677, 16.832], [8.466, 5.912, 15.274], [10.417, 0.536, 18.614], [4.282, 1.157, 19.494], [1.266, 6.614, 18.196], [0.363, 1.778, 19.305], [4.175, 10.291, 16.874], [4.539, 6.705, 23.179], [7.562, 4.365, 13.337], [5.327, 9.419, 17.092], [6.556, 8.887, 19.323], [1.218, 3.17, 16.776], [4.612, 6.719, 12.812], [7.83, 3.609, 21.216], [6.776, 5.511, 22.94], [7.916, 10.081, 16.177], [7.36, 3.422, 12.166]]}, "structure_after_r2SCAN": {"cell_angstrom": [10.5, 10.5, 33.0], "elements": "O O Si O Si Si Si O O O O Si O O O O O O O Si O Si O Si O Si Si O O Si O Si O O O O O Si O O Si O Si Si O O Si O O O O Si Si O O O Si O Si O O O O O O O O Si O Si Si O Hf O O Hf O Hf O O Hf O Hf O O O O O Hf Hf O O Hf O O O O Hf O O Hf O O O O O O O Hf Hf O O O O Hf O Hf O Hf Hf O O Hf Hf Hf O O Hf O O Hf O Hf O O O O Hf O Hf O O O O O O O O O O O P O P O P O O O O O P O O O P P P O O O O P O P P O O O O P O O O O P", "tags": "011100011011011010010101011011011011110001000101111110110001100010011101221111111222212112211211212112111122122121222221122211212222211122112121111111111111111111111111111111111111111111", "positions_angstrom": [[1.367, 3.552, 9.283], [1.422, 4.653, 11.617], [6.752, 5.12, 9.771], [3.51, 8.286, 10.987], [2.68, 0.043, 7.488], [1.785, 3.06, 7.786], [7.221, 2.867, 6.172], [5.978, 8.686, 11.847], [8.777, 8.668, 10.887], [1.906, 1.447, 7.72], [7.164, 0.366, 11.515], [3.302, 7.701, 12.548], [5.672, 4.278, 8.875], [0.407, 9.072, 12.284], [1.96, 6.828, 12.78], [3.459, 10.0, 8.834], [5.979, 2.803, 12.014], [0.466, 3.497, 6.861], [2.461, 7.602, 8.813], [3.467, 1.899, 14.909], [6.526, 1.433, 5.77], [2.385, 9.768, 14.722], [8.234, 2.994, 7.524], [8.164, 10.121, 10.516], [9.153, 5.465, 6.794], [6.042, 7.077, 12.113], [9.868, 1.512, 11.838], [6.089, 9.77, 7.004], [9.403, 0.675, 10.522], [6.004, 10.198, 12.403], [8.081, 5.749, 9.112], [10.385, 8.477, 10.892], [0.743, 2.202, 11.438], [5.876, 3.805, 6.384], [2.457, 0.826, 14.233], [0.228, 6.898, 10.85], [6.019, 6.188, 10.72], [1.762, 3.296, 10.856], [10.291, 7.312, 8.107], [7.688, 7.738, 7.582], [4.943, 3.433, 7.695], [10.05, 0.756, 13.228], [8.811, 6.591, 7.915], [9.366, 3.856, 6.641], [3.839, 0.305, 6.34], [4.676, 0.618, 12.149], [5.399, 0.698, 6.736], [3.324, 2.781, 11.123], [9.894, 5.724, 13.026], [7.45, 6.764, 12.815], [3.227, 8.92, 13.618], [0.73, 6.01, 12.131], [8.377, 5.727, 13.651], [5.242, 8.067, 8.794], [7.565, 4.038, 10.7], [2.874, 2.79, 16.082], [3.756, 8.474, 9.366], [8.5, 3.417, 5.252], [6.584, 8.789, 8.172], [6.54, 10.313, 13.915], [3.556, 6.974, 16.206], [1.533, 9.385, 7.191], [3.312, 3.668, 7.485], [7.314, 9.8, 9.22], [6.797, 8.129, 15.098], [0.505, 9.265, 9.584], [5.182, 1.82, 7.927], [10.249, 9.71, 13.636], [8.588, 2.48, 12.197], [4.42, 2.224, 12.212], [1.046, 8.33, 8.37], [4.038, 2.763, 13.669], [8.937, 10.1, 25.839], [5.439, 1.036, 27.366], [3.63, 1.908, 22.817], [3.728, 8.579, 23.313], [3.106, 4.84, 21.307], [7.041, 8.207, 17.278], [4.046, 8.139, 19.238], [5.449, 4.492, 23.822], [10.005, 2.781, 23.476], [10.684, 5.968, 25.557], [1.932, 4.849, 25.843], [3.687, 0.712, 25.554], [3.685, 5.96, 25.548], [10.258, 7.083, 22.422], [10.687, 0.717, 25.546], [3.244, 9.264, 21.404], [1.371, 5.979, 22.1], [7.187, 7.436, 26.939], [1.935, 1.034, 27.367], [0.414, 3.159, 15.592], [2.364, 0.792, 21.877], [1.932, 3.476, 27.317], [6.811, 10.787, 21.114], [8.925, 7.885, 17.152], [5.432, 3.478, 27.321], [10.478, 9.93, 19.66], [3.684, 3.434, 25.361], [7.011, 8.349, 21.938], [7.158, 3.943, 22.882], [8.934, 6.288, 27.373], [1.439, 3.341, 17.998], [4.643, 3.041, 18.926], [2.099, 7.419, 23.302], [2.102, 9.975, 23.632], [10.685, 8.691, 25.36], [7.186, 8.689, 25.356], [4.622, 4.861, 20.072], [10.686, 7.438, 26.945], [5.436, 6.286, 27.362], [1.986, 4.71, 23.648], [10.687, 3.441, 25.359], [10.613, 4.022, 21.765], [3.687, 7.433, 26.936], [3.686, 8.685, 25.352], [10.687, 2.184, 26.941], [7.188, 0.717, 25.549], [7.187, 2.182, 26.944], [3.755, 3.798, 23.066], [6.79, 6.215, 17.182], [8.937, 1.034, 27.367], [1.936, 10.099, 25.838], [3.686, 2.183, 26.945], [10.794, 8.76, 23.201], [2.048, 7.246, 20.567], [8.935, 8.73, 27.312], [10.106, 6.757, 18.289], [5.435, 8.728, 27.31], [8.938, 3.476, 27.314], [5.435, 4.845, 25.842], [7.187, 5.964, 25.551], [8.936, 4.851, 25.844], [0.949, 1.757, 22.777], [5.368, 9.925, 23.678], [10.199, 5.461, 19.905], [1.938, 8.728, 27.311], [5.437, 10.099, 25.838], [5.495, 3.781, 21.48], [7.203, 10.118, 22.961], [1.938, 6.287, 27.368], [9.035, 9.789, 23.671], [7.181, 3.438, 25.363], [9.795, 8.174, 19.568], [8.767, 9.121, 13.912], [2.97, 9.805, 16.246], [1.914, 9.458, 19.324], [9.031, 5.167, 17.495], [8.638, 0.456, 19.455], [7.153, 3.86, 16.269], [10.937, 9.977, 21.534], [2.791, 6.216, 17.202], [0.815, 9.385, 14.785], [7.496, 9.433, 14.838], [3.5, 5.46, 18.311], [7.773, 5.137, 16.611], [3.92, 0.838, 17.964], [9.995, 3.002, 19.504], [8.189, 2.008, 23.032], [4.164, 0.991, 20.417], [6.235, 1.117, 18.892], [9.679, 4.184, 20.552], [5.878, 6.45, 20.496], [4.65, 1.005, 15.609], [8.937, 4.492, 23.744], [7.197, 10.574, 19.666], [2.866, 8.459, 20.056], [6.309, 6.977, 21.899], [1.705, 1.989, 20.13], [1.962, 5.046, 16.291], [8.376, 5.824, 15.21], [10.892, 1.04, 18.223], [4.738, 1.568, 19.198], [1.5, 6.922, 17.718], [0.788, 2.269, 18.978], [4.294, 10.468, 16.749], [4.979, 7.138, 22.694], [7.503, 4.337, 13.239], [5.354, 9.489, 16.933], [6.927, 9.2, 19.074], [1.537, 3.575, 16.421], [4.617, 6.769, 12.815], [8.239, 4.028, 20.892], [7.232, 5.968, 22.52], [7.849, 10.136, 16.09], [7.39, 3.391, 12.072]]}, "run_times": ["melt and quench of 2 cells with the learned potential PET-MAD, 64 runs (186 atoms): 3,452 to 8,199 s each on 4 vCPUs (AMD EPYC, Intel Xeon).", "r²SCAN relaxation, 126 runs (186 atoms): 158 to 898 s each on 16 vCPUs (AMD EPYC, Intel Xeon).", "HSE06 single point, 4 runs (186 atoms): 742 to 1,096 s each on 16 vCPUs (AMD EPYC)."]}